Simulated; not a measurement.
{"material": "amorphous Sn₄₈In₃₂W₂₀ oxide", "family": "amorphous oxide semiconductors", "design": {"base": "Sn", "second": "In", "second_percent": 32, "third": "W", "third_percent": 20, "fourth": null, "fourth_percent": 0}, "nominal_atomic_percent": {"In": 10.53, "O": 67.11, "Sn": 15.79, "W": 6.58}, "method": "One cell of this glass, which learned potentials quenched from the melt and DFT then relaxed. One cell's values scatter about the glass's. Springs kept the hot anions from pairing. So fast a quench leaves more disorder than a real glass has, and the composition may really crystallise or unmix. VASP then calculated the cells in r²SCAN+rVV10 at one k-point, without spin. A cell counts as relaxed if no force is over 0.15 eV/Å. A learned potential proposes how the ions follow a strain or a field, and directions in which it slides are pinned. That can leave one cell's modulus a fifth too high. The moduli are Voigt's averages, an upper bound. Neighbours are counted within 1.32 times the cation's usual distance to its three nearest anions, and their means are over the cations. The mean bond length averages each kind of bond's median. The formation energy is from the elements' crystals and molecules, whose runs had their own cutoff and k-meshes, with no correction. The electrons' responses are plain r²SCAN's. The spectrum is of independent electrons on a finer mesh, with the empty bands raised by HSE06's shift. Tauc's line is fitted where α is 30,000 to 200,000 per cm, and no gap is given where it ends well below the cells' lowest transitions. The index is at 633 nm, from ε∞ in a finite field, with that spectrum's dispersion.", "check_against_measurements": {"summary": "Against measurements on dense films and bulk glasses of oxides and oxynitrides, this method's mean error, and its root-mean-square error in a change, were: density 1% low and 5% (45 cases); Young's modulus 18% low and 21% (29 cases); index 1% high and 3% (34 cases); dielectric constant κ 3% low and 37% (76 cases); Tauc gap 13% low and 23% (31 cases, and 1 with no value). Over amorphous materials of all sorts, they were 1% high and 2% for 50 bond lengths, and 1% high and 13% for 53 coordination numbers. No formation energy or thermal conductivity was compared.", "properties": {"density": {"bar": "met", "least_change_taken_as_resolved": "12%"}, "Young's modulus": {"bar": "missed, with an error in a change of 21% (23% among films), against a bar of 11% and 64% for predicting no change", "least_change_taken_as_resolved": "26%"}, "refractive index": {"bar": "missed, with an error in a change of 4.1% among films, against a bar of 3.5% and 19% for predicting no change", "least_change_taken_as_resolved": "7%"}, "dielectric constant κ": {"bar": "missed, with an error in a change of 37% (45% among films), against a bar of 15% and 90% for predicting no change", "least_change_taken_as_resolved": "57%"}, "mean bond length": {"bar": "missed, with an error in a change of 2.7% among films, against a bar of 2% and 22% for predicting no change", "least_change_taken_as_resolved": "4%"}, "mean coordination number": {"bar": "missed, with an error in a change of 13% (15% among films), against a bar of 10% and 69% for predicting no change", "least_change_taken_as_resolved": "17%"}}}, "atoms_in_the_cell": {"In": 12, "O": 68, "Sn": 16, "W": 6}, "density_g_per_cm3": 6.77, "youngs_modulus_gpa": 111.511, "mean_coordination": 5.706, "mean_bond_length_angstrom": 2.067, "formation_energy_ev_per_atom": -1.879, "bulk_modulus_gpa": 104.628, "shear_modulus_gpa": 42.164, "failures": [], "structure_from_the_learned_potential": {"cubic_cell_side_angstrom": 11.058, "positions_angstrom": {"In": [[9.784, 9.233, 1.292], [7.56, 4.107, 8.734], [1.008, 4.734, 5.833], [0.863, 3.482, 9.142], [4.319, 5.019, 3.245], [7.523, 8.053, 10.375], [6.686, 2.552, 3.827], [4.627, 2.311, 10.012], [7.196, 7.861, 2.829], [4.504, 7.47, 9.514], [0.603, 2.236, 3.269], [9.379, 4.734, 3.451]], "O": [[8.609, 4.694, 1.273], [4.449, 10.902, 2.844], [6.199, 4.949, 7.217], [6.784, 7.634, 6.169], [3.003, 5.134, 5.345], [6.132, 6.527, 10.506], [1.119, 9.875, 9.781], [1.654, 3.138, 7.292], [4.664, 2.899, 3.565], [8.107, 0.833, 1.327], [2.799, 6.272, 10.304], [8.539, 2.695, 10.472], [8.401, 9.597, 2.838], [6.888, 3.18, 1.745], [5.346, 5.587, 5.009], [0.043, 10.855, 1.152], [2.827, 3.372, 10.088], [6.746, 0.477, 4.296], [2.157, 2.338, 5.02], [8.702, 5.246, 7.207], [10.943, 8.734, 3.176], [1.817, 0.325, 6.964], [6.149, 8.928, 8.924], [10.415, 2.695, 1.557], [2.426, 8.75, 2.794], [6.167, 0.625, 9.595], [0.256, 5.244, 7.812], [8.691, 2.125, 3.328], [10.094, 7.427, 6.774], [8.647, 6.761, 4.215], [4.28, 0.962, 5.762], [8.375, 9.87, 10.846], [10.772, 0.325, 3.875], [10.791, 5.732, 2.259], [0.543, 7.8, 0.849], [3.66, 9.234, 8.283], [3.928, 6.265, 7.8], [8.593, 10.735, 8.064], [2.239, 3.065, 1.95], [10.894, 3.76, 4.475], [10.69, 7.058, 9.783], [0.582, 6.63, 4.69], [0.56, 4.678, 10.865], [0.619, 9.325, 5.627], [6.033, 9.196, 0.974], [5.363, 8.643, 3.594], [3.454, 8.667, 0.037], [0.52, 1.617, 10.07], [3.833, 1.159, 8.428], [5.169, 1.361, 0.795], [1.462, 7.838, 8.115], [8.805, 9.54, 5.494], [3.16, 9.657, 5.254], [8.713, 7.38, 0.99], [4.441, 4.369, 1.17], [10.091, 2.445, 8.179], [8.967, 5.383, 9.67], [9.138, 1.284, 5.805], [2.778, 0.524, 0.46], [4.138, 3.335, 7.031], [7.32, 2.319, 7.641], [6.064, 10.254, 6.603], [7.707, 4.237, 4.615], [6.133, 6.101, 2.377], [6.04, 3.86, 10.065], [2.653, 5.902, 2.261], [2.067, 0.713, 3.037], [8.493, 7.783, 8.541]], "Sn": [[5.079, 10.381, 4.757], [1.41, 10.156, 3.954], [2.105, 9.328, 7.01], [1.575, 7.864, 10.15], [5.064, 10.626, 8.315], [7.656, 9.063, 7.198], [10.063, 5.883, 0.387], [7.334, 5.833, 5.721], [2.515, 4.64, 0.558], [3.702, 1.655, 2.206], [6.706, 10.984, 0.314], [4.2, 9.117, 1.876], [8.765, 0.138, 4.086], [10.144, 8.092, 4.923], [1.143, 7.097, 2.745], [6.327, 4.922, 0.735]], "W": [[8.837, 1.393, 7.521], [9.905, 6.377, 8.195], [8.657, 2.584, 1.172], [4.399, 5.052, 6.607], [1.154, 0.219, 10.893], [2.834, 1.78, 6.549]]}}, "structure_relaxed_by_dft": {"cubic_cell_side_angstrom": 11.028, "positions_angstrom": {"In": [[9.765, 9.205, 1.281], [7.533, 4.104, 8.709], [1.027, 4.738, 5.82], [0.846, 3.491, 9.108], [4.288, 5.004, 3.249], [7.497, 8.028, 10.353], [6.671, 2.56, 3.84], [4.605, 2.295, 9.982], [7.185, 7.821, 2.815], [4.485, 7.429, 9.501], [0.608, 2.225, 3.272], [9.365, 4.711, 3.462]], "O": [[8.589, 4.65, 1.274], [4.444, 10.857, 2.835], [6.179, 4.991, 7.227], [6.775, 7.638, 6.145], [3.019, 5.154, 5.292], [6.12, 6.482, 10.468], [1.109, 9.856, 9.734], [1.649, 3.129, 7.267], [4.646, 2.889, 3.567], [8.085, 0.812, 1.38], [2.779, 6.256, 10.291], [8.505, 2.623, 10.434], [8.383, 9.554, 2.834], [6.86, 3.155, 1.753], [5.359, 5.558, 4.993], [0.044, 10.833, 1.159], [2.815, 3.371, 10.04], [6.729, 0.478, 4.277], [2.151, 2.339, 4.986], [8.691, 5.235, 7.194], [10.916, 8.716, 3.157], [1.799, 0.319, 6.94], [6.126, 8.89, 8.905], [10.406, 2.662, 1.547], [2.429, 8.718, 2.797], [6.159, 0.616, 9.563], [0.28, 5.253, 7.799], [8.691, 2.152, 3.319], [10.046, 7.394, 6.722], [8.625, 6.738, 4.199], [4.26, 0.939, 5.729], [8.373, 9.85, 10.806], [10.746, 0.324, 3.875], [10.76, 5.718, 2.253], [0.556, 7.807, 0.854], [3.634, 9.193, 8.263], [3.881, 6.243, 7.79], [8.595, 10.73, 8.045], [2.232, 3.062, 1.955], [10.883, 3.754, 4.474], [10.646, 7.035, 9.79], [0.583, 6.615, 4.673], [0.551, 4.655, 10.849], [0.605, 9.303, 5.615], [6.033, 9.162, 0.966], [5.357, 8.596, 3.594], [3.456, 8.654, 0.036], [0.481, 1.619, 10.009], [3.817, 1.149, 8.393], [5.16, 1.336, 0.789], [1.406, 7.812, 8.093], [8.779, 9.524, 5.47], [3.16, 9.592, 5.25], [8.678, 7.347, 1.002], [4.421, 4.332, 1.168], [10.042, 2.515, 8.13], [8.951, 5.355, 9.643], [9.101, 1.297, 5.775], [2.763, 0.564, 0.434], [4.134, 3.321, 6.984], [7.258, 2.324, 7.603], [6.053, 10.239, 6.593], [7.708, 4.216, 4.638], [6.094, 6.086, 2.361], [6.026, 3.825, 10.041], [2.652, 5.898, 2.238], [2.069, 0.7, 3.023], [8.488, 7.782, 8.524]], "Sn": [[5.073, 10.336, 4.748], [1.414, 10.126, 3.947], [2.085, 9.296, 6.992], [1.56, 7.853, 10.123], [5.043, 10.582, 8.298], [7.654, 9.06, 7.178], [10.023, 5.851, 0.388], [7.325, 5.831, 5.713], [2.5, 4.618, 0.557], [3.701, 1.651, 2.205], [6.704, 10.959, 0.316], [4.202, 9.071, 1.879], [8.74, 0.146, 4.054], [10.105, 8.081, 4.89], [1.144, 7.08, 2.734], [6.297, 4.887, 0.739]], "W": [[8.801, 1.423, 7.494], [9.888, 6.383, 8.175], [8.64, 2.57, 1.173], [4.392, 5.048, 6.589], [1.135, 0.235, 10.85], [2.827, 1.774, 6.524]]}}, "run_times": ["melt and quench on the learned potential PET-MAD-S 1.6 (with VASP's single points, to correct its pressure), 6 runs (101 to 102 atoms): 2,791 to 7,400 s each on 16 vCPUs (AMD EPYC, Intel Xeon).", "r²SCAN+rVV10 relaxation in VASP, 6 runs (101 to 102 atoms): 623 to 2,388 s each on 16 vCPUs (AMD EPYC, Intel Xeon).", "r²SCAN response to a field in VASP, 4 runs (101 to 102 atoms): 2,179 to 3,071 s each on 16 vCPUs (AMD EPYC, Intel Xeon).", "r²SCAN response to a field in VASP (again, by damped steps, as the Born charges had missed their sum rule) (101 atoms): 5,006 s on 16 vCPUs (Intel Xeon).", "r²SCAN+rVV10 force constants in VASP, 4 runs (101 to 102 atoms): 887 to 1,209 s each on 16 vCPUs (AMD EPYC).", "r²SCAN+rVV10 elastic constants in VASP, 6 runs (101 to 102 atoms): 1,496 to 2,140 s each on 16 vCPUs (AMD EPYC).", "HSE06 levels in VASP, 4 runs (101 to 102 atoms): 246 to 453 s each on 16 vCPUs (AMD EPYC).", "r²SCAN optical spectrum in VASP, 4 runs (101 to 102 atoms): 1,318 to 1,972 s each on 16 vCPUs (AMD EPYC, Intel Xeon)."]}